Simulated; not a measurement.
{"formula": "TcSbO2F8", "space_group": "P2_1/c", "property": "effective masses", "method": {"name": "r²SCAN+rVV10 without spin–orbit coupling or phonons, as the bare bands' conductivity masses, averaged over each edge's carriers at 300 K", "program": "The DFT code and BoltzTraP2 26.3.1"}, "notes": ["A carrier's mass is the harmonic mean over directions.", "The distance to the next band is the least at one k-point, among the states within 0.1 eV of the edge.", "A density-of-states mass gives the effective density of states at 300 K, and can lie under the conductivity mass where a band isn't parabolic.", "Spin–orbit coupling on its heavy atoms can change the masses markedly.", "Values are capped at 50 mₑ. A heavier mass is only rough, and the interpolation's noise can make it far too light.", "Coordinates of k are in the reciprocal axes of the conventional cell.", "The remaining notes are on the crystal's structure and ground state.", "The gap of a halide in r²SCAN+rVV10 is typically 25 to 35% too narrow, by our tests."], "caution": "Some of these results are doubtful; see the notes after them.", "values": {"electron_mass_mₑ": "over 50", "electron_masses_by_direction_mₑ": {"along c": 33, "along b": "over 50", "normal to the bc plane": "over 50"}, "electron_density_of_states_mass_mₑ": 24, "effective_density_of_conduction_states_at_300_K_per_cm3": 2.9e+21, "conduction_bottom_at": "Γ", "distance_to_the_next_conduction_band_eV": 0.0, "hole_mass_mₑ": "over 50", "hole_masses_by_direction_mₑ": {"at 8° from a": "over 50", "along b": "over 50", "at 8° from the normal to the ab plane": "over 50"}, "hole_density_of_states_mass_mₑ": 25, "effective_density_of_valence_states_at_300_K_per_cm3": 3.1e+21, "valence_top_at": "zone-boundary point k = (0.5, 0, 0)", "distance_to_the_next_valence_band_eV": 0.0}, "structure": {"cell": {"a": 7.082, "b": 10.261, "c": 11.381, "beta": 126.04}, "sites": [["Tc", "4e", 0.0022, 0.1725, 0.155], ["Sb", "4e", 0.402, 0.0177, 0.6824], ["O", "4e", 0.053, 0.5259, 0.3144], ["O", "4e", 0.2548, 0.7437, 0.4439], ["F", "4e", 0.0435, 0.1348, 0.0151], ["F", "4e", 0.1296, 0.2507, 0.3292], ["F", "4e", 0.1756, 0.1497, 0.6462], ["F", "4e", 0.1885, 0.6126, 0.1451], ["F", "4e", 0.2825, 0.0186, 0.4859], ["F", "4e", 0.3783, 0.1189, 0.2828], ["F", "4e", 0.3807, 0.6461, 0.7781], ["F", "4e", 0.4765, 0.5148, 0.6203]], "relaxed_in": "r²SCAN+rVV10", "starting_structure": "a measured one from the Crystallography Open Database"}, "ground_state": {"method": "r²SCAN+rVV10", "program": "dft", "energy_above_hull_meV_per_atom": 0, "magnetic_order": "none"}, "notes_on_the_results": {"notes": ["The conduction band comes within 0.02 eV of its bottom at the zone-boundary point k = (0.5, 0, 0) too.", "Electrons, whose edge lies at Γ: 32.8 mₑ along c, 93 along b and 460 normal to the bc plane, with a harmonic mean of 69. Their band comes within 0.02 eV of that edge at the zone-boundary point k = (0.5, 0, 0), where the gap counts as direct. Their density-of-states mass, with all bands and valleys, is 23.6 mₑ. At the edge's own wavevector, the next band lies 0.05 eV higher. Among the states within 0.1 eV of the edge, that vertical distance falls to zero.", "Holes, whose edge lies at the zone-boundary point k = (0.5, 0, 0): 62 mₑ at 8° from a, 83 along b and 140 at 8° from the normal to the ab plane, with a harmonic mean of 84. Their density-of-states mass, with all bands and valleys, is 24.9 mₑ. At the edge's own wavevector, the next band lies 0.04 eV lower. Among the states within 0.1 eV of the edge, that vertical distance falls to zero.", "HSE06 puts the valence top at Γ, so the holes' masses may differ from these.", "The remaining notes are on the crystal's structure and ground state.", "Its volume ends 7% smaller than in the measured structure from which it began. The calculation leaves out thermal and zero-point expansion."], "on_the_method": {"known_error": "We have no test on bands as narrow as its electrons' and holes', whose masses depend strongly on the functional, and whose real carriers often hop as small polarons."}}, "run_times": {"this_property": ["r²SCAN+rVV10 single point with band energies, 5 runs (48 atoms, 16 k-points): from 12 s (bands at 1 k-point) to 3.7 min (bands at 320 k-points) on 16 vCPUs (AMD EPYC), summing to 7.4 min.", "BoltzTraP2, band interpolation and Boltzmann transport (48 atoms, 26 bands, 53 irreducible k-points): 5 s on 4 vCPUs (Intel Xeon).", "Together these used 2.0 vCPU-hours."]}}